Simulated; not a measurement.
{"formula": "AgZn5", "space_group": "Amm2", "property": "relaxed structure and formation energy", "method": {"name": "r²SCAN", "program": "dft", "known_error": "On alloys and other crystals with few anions or none in our tests, it missed measured formation enthalpies by 0.05 eV per atom and volumes by 1.5% on average. Its competing phases and elements may have used any of our builds. Put on one zero, their energies agreed within 0.13 meV per atom in nine of ten, but about one magnetic run in fifty ended in another state."}, "notes": ["A learned potential took the relaxation's first steps, and DFT finished it. No distortion of lower symmetry was looked for, except any that an order of spins or orbitals brings, so the crystal may be unstable against one.", "The hull is built from a list of measured and predicted phases of these elements, in the same method. Most of those were relaxed by a learned potential and then loosely by DFT, which in a few left the potential's cell as it was.", "In our tests the cohesive energies of 22 transition metals missed by 0.4 eV per atom on average, and a compound carries its elements' errors in proportion.", "The states at the Fermi level are averaged over about 0.1 eV.", "A label such as Zn1 counts that element's sites, in the structure's order.", "The formation energy is relative to fcc Ag and hcp Zn."], "caution": "Some of these results are doubtful; see the notes after them.", "structure": {"cell": {"a": 4.332, "b": 2.82, "c": 14.336}, "sites": [["Ag", "2a", 0, 0, 0], ["Zn", "2a", 0, 0, 0.3303], ["Zn", "2a", 0, 0, 0.6675], ["Zn", "2b", 0.5, 0, 0.113], ["Zn", "2b", 0.5, 0, 0.44], ["Zn", "2b", 0.5, 0, 0.7771]], "relaxed_in": "r²SCAN", "before_relaxation": {"source": "a calculated one from the Alexandria database", "space_group": "Amm2", "cell": {"a": 4.518, "b": 2.875, "c": 14.23}, "sites": [["Ag", "2a", 0, 0, 0], ["Zn", "2a", 0, 0, 0.3284], ["Zn", "2a", 0, 0, 0.669], ["Zn", "2b", 0.5, 0, 0.114], ["Zn", "2b", 0.5, 0, 0.4399], ["Zn", "2b", 0.5, 0, 0.7763]]}}, "values": {"formation_energy_eV_per_atom": -0.023, "energy_above_hull_meV_per_atom": 8, "cohesive_energy_eV_per_atom": 1.73, "band_gap_eV": 0.0, "states_at_fermi_level_per_eV_per_atom": 0.2, "unenhanced_sommerfeld_coefficient_mJ_per_K2_per_mol_of_atoms": 0.48, "density_g_per_cm3": 8.25, "volume_Å3_per_atom": 14.59, "magnetic_order": "none", "dimensions_of_bonding": 3, "is_polar": true, "nearest_neighbours_Å": {"Zn–Zn": 2.68, "Ag–Zn": 2.7}, "neighbours": {"Ag": "10 Zn at 2.70 to 2.81 Å and 2 Ag at 2.82 Å [anticuboctahedron]", "Zn1": "10 Zn at 2.68 to 2.82 Å and 2 Ag at 2.81 Å [anticuboctahedron]", "Zn2": "10 Zn at 2.68 to 2.82 Å and 2 Ag at 2.78 Å [anticuboctahedron]", "Zn3": "10 Zn at 2.70 to 2.85 Å and 2 Ag at 2.70 Å [anticuboctahedron]", "Zn4": "8 Zn at 2.68 to 2.85 Å and 4 Ag at 2.72 Å [anticuboctahedron]", "Zn5": "12 Zn at 2.68 to 2.82 Å [anticuboctahedron]"}, "lowest_mixture_of_other_formulas": [{"formula": "AgZn2", "space_group": "Fd-3m", "share_of_atoms": 0.5, "formation_energy_eV_per_atom": -0.048, "structure_is_by_analogy": true}, {"formula": "Zn", "share_of_atoms": 0.5}], "energy_above_that_mixture_meV_per_atom": 1}, "notes_on_the_results": {"notes": ["The crystal lies 8 meV per atom above another structure of this formula, one from OQMD in space group P-62m. That structure has a formation energy of −0.032 eV per atom and 14.5 Å³ per atom, and is listed with 6 atoms in its primitive cell. On its own mesh of k-points, that structure's gap is zero in r²SCAN.", "The relaxed crystal is itself among the listed phases, one built by analogy.", "No lower state came from starting with parallel spins."]}, "run_times": {"relaxation_and_ground_state": ["The learned potential PET-MAD, first guess at the structure, which DFT may not use (6 atoms): 14 s on 4 vCPUs (AMD EPYC).", "r²SCAN single point, 5 runs (6 atoms): from 7 s (360 k-points, light settings) to 17 s (1,080 k-points) on 4 vCPUs (AMD EPYC), summing to 59 s.", "r²SCAN relaxation (6 atoms, 450 k-points, 6 steps): 21 s on 4 vCPUs (AMD EPYC).", "r²SCAN relaxation (6 atoms, 1,080 k-points, 6 steps): 14 s on 16 vCPUs (AMD EPYC).", "r²SCAN single point with band energies (6 atoms, 480 k-points, bands at 415 k-points): 11 s on 16 vCPUs (AMD EPYC).", "Together these used 13 vCPU-minutes."]}}